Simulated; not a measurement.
{"formula": "Rb2VSe5", "space_group": "C2", "property": "altermagnetism and spin splitting", "method": {"name": "r²SCAN+rVV10", "program": "dft", "known_error": "Its classing of a given order agreed with a second analysis for all 137 antiferromagnets in our tests, so it is as sure as the calculated order and structure."}, "notes": ["In the calculated order, spins are opposed in all of the V–V pairs at 5.19 Å and in none at 6.85 Å. The real crystal's pattern can be another.", "The remaining notes are on the crystal's structure and ground state.", "Without a U, the gap in r²SCAN+rVV10 of a compound with moments on an open d shell can be several times too narrow.", "r²SCAN+rVV10 can choose the wrong magnetic order, or give one to a crystal that really has none."], "values": {"is_altermagnet": false, "largest_spin_moment_within_a_sphere_μB": 0.92}, "structure": {"cell": {"a": 15.102, "b": 6.851, "c": 5.193, "beta": 107.16}, "sites": [["Rb", "4c", 0.1551, 0, 0.6459], ["V", "2a", 0, 0.3849, 0], ["Se", "2a", 0, 0.0559, 0], ["Se", "4c", 0.1155, 0.5497, 0.3653], ["Se", "4c", 0.1328, 0.471, 0.8332]], "relaxed_in": "r²SCAN+rVV10", "starting_structure": "a calculated one from the Alexandria database"}, "ground_state": {"method": "r²SCAN+rVV10", "program": "dft", "energy_above_hull_meV_per_atom": 56, "magnetic_order": "antiferromagnetic"}, "notes_on_the_results": {"notes": ["It isn't an altermagnet, since a translation takes one spin's atoms to the other's, which makes the two spins' bands the same at every k-point. None of the orders that were searched is one."]}}